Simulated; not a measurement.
{"formula": "Ca2Cu2Ge", "space_group": "C2/c", "property": "relaxed structure and formation energy", "method": {"name": "r²SCAN", "program": "dft", "known_error": "On alloys and other crystals with few anions or none in our tests, it missed measured formation enthalpies by 0.05 eV per atom and volumes by 1.5% on average. Its competing phases and elements may have used any of our builds. Put on one zero, their energies agreed within 0.13 meV per atom in nine of ten, but about one magnetic run in fifty ended in another state."}, "notes": ["A learned potential took the relaxation's first steps, and DFT finished it. No distortion of lower symmetry was looked for, except any that an order of spins or orbitals brings, so the crystal may be unstable against one.", "The hull is built from a list of measured and predicted phases of these elements, in the same method. Most of those were relaxed by a learned potential and then loosely by DFT, which in a few left the potential's cell as it was.", "In our tests the cohesive energies of 22 transition metals missed by 0.4 eV per atom on average, and a compound carries its elements' errors in proportion.", "The states at the Fermi level are averaged over about 0.1 eV.", "The formation energy is relative to fcc Ca, fcc Cu and diamond Ge.", "Our list of phases has no other structure of this formula, so none was compared."], "values": {"formation_energy_eV_per_atom": -0.36, "energy_above_hull_meV_per_atom": 78, "cohesive_energy_eV_per_atom": 3.53, "band_gap_eV": 0.0, "states_at_fermi_level_per_eV_per_atom": 0.24, "unenhanced_sommerfeld_coefficient_mJ_per_K2_per_mol_of_atoms": 0.56, "density_g_per_cm3": 4.68, "volume_Å3_per_atom": 19.87, "magnetic_order": "none", "dimensions_of_bonding": 3, "is_polar": false, "nearest_neighbours_Å": {"Cu–Ge": 2.56, "Ca–Cu": 2.95}, "neighbours": {"Ca": "6 Cu at 2.95 to 3.09 Å, 4 Ge at 3.16 to 3.44 Å and 5 Ca (2 at 3.46, 1 at 3.51 and 2 at 3.61 Å)", "Cu": "2 Ge at 2.56 and 2.57 Å, 2 Cu at 2.57 and 2.85 Å and 6 Ca at 2.95 to 3.09 Å", "Ge": "4 Cu (2 at 2.56 and 2 at 2.57 Å) and 8 Ca at 3.16 to 3.44 Å [distorted icosahedron]"}, "lowest_mixture_of_other_formulas": [{"formula": "CaCu5", "space_group": "P6/mmm", "share_of_atoms": 0.4, "formation_energy_eV_per_atom": -0.115, "structure_is_from": "the Materials Project"}, {"formula": "Ca2Ge", "space_group": "Pnma", "share_of_atoms": 0.4, "formation_energy_eV_per_atom": -0.723, "structure_is_from": "the Materials Project"}, {"formula": "CaCuGe", "space_group": "Pnma", "share_of_atoms": 0.2, "formation_energy_eV_per_atom": -0.515, "structure_is_from": "the Materials Project"}], "energy_above_that_mixture_meV_per_atom": 78}, "structure": {"cell": {"a": 9.317, "b": 5.513, "c": 7.942, "beta": 103.02}, "sites": [["Ca", "8f", 0.1521, 0.1316, 0.154], ["Cu", "8f", 0.1315, 0.3688, 0.5], ["Ge", "4e", 0, 0.6405, 0.25]], "relaxed_in": "r²SCAN", "before_relaxation": {"source": "a calculated one from the Alexandria database", "space_group": "C2/c", "cell": {"a": 9.462, "b": 5.574, "c": 7.965, "beta": 103.25}, "sites": [["Ca", "8f", 0.1518, 0.1318, 0.1536], ["Cu", "8f", 0.1321, 0.3682, 0.499], ["Ge", "4e", 0, 0.6431, 0.25]]}}, "notes_on_the_results": {"notes": ["No lower state came from starting with parallel spins.", "It has no gap, as the valence and conduction bands overlap, by at least 0.39 eV."]}, "run_times": {"relaxation_and_ground_state": ["The learned potential PET-MAD, first guess at the structure, which DFT may not use (10 atoms): 9 s on 4 vCPUs (Intel Xeon).", "r²SCAN single point, 2 runs (10 atoms): 15 s (192 k-points, light settings) and 16 s (48 k-points, spin-polarised) on 4 vCPUs (AMD EPYC).", "r²SCAN single point, 3 runs (10 atoms): from 8 s (192 k-points, spin-polarised, light settings) to 13 s (486 k-points) on 16 vCPUs (AMD EPYC), summing to 30 s.", "r²SCAN relaxation (10 atoms, 196 k-points, 6 steps): 17 s on 16 vCPUs (AMD EPYC).", "r²SCAN single point with band energies, 3 runs (10 atoms, 240 k-points): from 9 s (bands at 34 k-points) to 33 s (bands at 1,086 k-points) on 16 vCPUs (AMD EPYC), summing to 60 s.", "r²SCAN single point with band energies (10 atoms, 240 k-points, bands at 15 k-points): 22 s on 4 vCPUs (AMD EPYC).", "Together these used 33 vCPU-minutes."]}}